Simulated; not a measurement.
{"formula": "GdPdGe", "space_group": "Pmmn", "property": "orbital make-up of the electronic states", "method": {"name": "r²SCAN, with Löwdin's projections of the states", "program": "our DFT code", "known_error": "In our tests on 61 crystals, our DFT code and VASP agreed within 0.05 eV on a centre and 1 point on a share nine times in ten, but another choice of orbitals often changes a share by 10 to 60% of itself, and typically moves a centre by 0.1 eV, or by 0.3 for an early metal's d and 0.7 for a metal's p."}, "notes": ["Our DFT code projects the states on free atoms' orbitals, made orthogonal by Löwdin's method, and our own script averages over energy, so counts and shares are approximate.", "A shell's centre is the mean energy of the middle 80% of its filled states, over all its element's atoms, and its marks are the means around their 10% and 90% points. Its count includes its share of the bonds, so a formally empty shell has one too.", "r²SCAN puts Gd's filled 4f states about 3 eV too high, and its empty ones too low.", "Energies are from the Fermi level, and states are counted down to −12 eV, or −17 for Gd 5d, Ge 4s and Ge 4p. A shell may have gaps between its marks, so its centre is a mean and needn't be a level. Weight in a distant band can pull a mark far out, and the centre too.", "Densities of states are of both spins, and are converged to about 5%, except beside narrow peaks and in dips. Those at the Fermi level are averaged over about 0.1 eV, so beside a steep edge they take in its tail.", "The rest of the states lies in shells that aren't named, such as most elements' outer s, or in no orbital, as between the atoms. Most metals' empty p shells aren't projected on, so their neighbours' counts and shares take in part of that weight.", "The d shell of Gd is wide enough to take in part of the neighbours' states, so its weight in the filled states and at the Fermi level can be too high.", "These states are calculated without spin–orbit coupling, which would split Gd 4f.", "The remaining notes are on the crystal's structure and ground state.", "r²SCAN can choose the wrong magnetic order in a metal."], "caution": "The crystal's structure or ground state is in some doubt; see the notes after the results.", "values": {"filled_shells": {"Gd 5d": {"electrons_per_atom": 2.1, "centre_eV": -2.72, "lower_mark_eV": -7.3, "upper_mark_eV": -0.5}, "Gd 4f": {"electrons_per_atom": 7.1, "centre_eV": -5.43, "lower_mark_eV": -5.5, "upper_mark_eV": -5.3}, "Pd 4d": {"electrons_per_atom": 9.2, "centre_eV": -3.5, "lower_mark_eV": -4.6, "upper_mark_eV": -2.1}, "Ge 4s": {"electrons_per_atom": 1.4, "centre_eV": -8.84, "lower_mark_eV": -10.2, "upper_mark_eV": -4.2}, "Ge 4p": {"electrons_per_atom": 3.0, "centre_eV": -2.82, "lower_mark_eV": -5.0, "upper_mark_eV": -0.7}}, "states_at_the_fermi_level_per_eV_per_atom": 0.31, "mean_states_per_eV_per_atom_in_ranges_from_the_fermi_level": {"−1.5 to 0 eV": 0.55, "−0.3 to 0 eV": 0.32, "0 to 0.3 eV": 0.29, "0 to 1.5 eV": 0.55}, "shares_at_the_fermi_level_percent": {"Gd 5d": 36, "Ge 4p": 35, "Pd 4d": 18, "Gd 4f": 4, "Ge 4s": 1, "the rest": 7}, "states_at_the_fermi_level_per_eV_per_atom_of_its_element": {"Gd 5d": 0.33, "Gd 4f": 0.033, "Pd 4d": 0.17, "Ge 4s": 0.013, "Ge 4p": 0.33}}, "structure": {"origin_choice": 2, "cell": {"a": 4.422, "b": 14.172, "c": 7.597}, "sites": [["Gd", "2a", 0.25, 0.25, 0.2029], ["Gd", "2b", 0.25, 0.75, 0.2105], ["Gd", "4e", 0.25, 0.0019, 0.2852], ["Pd", "4e", 0.25, 0.1411, 0.5759], ["Pd", "4e", 0.25, 0.5961, 0.9181], ["Ge", "4e", 0.25, 0.1058, 0.9079], ["Ge", "4e", 0.25, 0.6542, 0.5902]], "relaxed_in": "r²SCAN", "starting_structure": "a calculated one from the Open Quantum Materials Database"}, "ground_state": {"method": "r²SCAN", "program": "our DFT code", "energy_above_hull_meV_per_atom": 0, "magnetic_order": "antiferromagnetic", "kind_of_order_is_decided_in_this_method": false}, "notes_on_the_results": {"notes": ["Within 1.5 eV of the Fermi level the density of states, per eV and atom and averaged over about 0.1 eV, is highest (2.07) at the upper end of that range. Within 1.5 eV of the Fermi level it is lowest (0.27) at +0.20 eV.", "The remaining notes are on the crystal's structure and ground state.", "The magnetic order is undecided, since the lowest states are too close to rank with confidence."]}, "run_times": {"this_property": ["Our DFT code, r²SCAN single point with density of states (24 atoms, 120 k-points, 675-point k-mesh for the density of states, spin-polarised): 15 min on 16 vCPUs (AMD EPYC)."]}}